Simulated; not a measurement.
{"formula": "CeHCl5", "space_group": "C2/c", "property": "Bader charges", "method": {"name": "r²SCAN+rVV10, with Bader's analysis of the density", "program": "our DFT code", "known_error": "In our tests on over 100 crystals, our DFT code's and VASP's mean charges of an element differed by 0.01 e in the median, and by about 0.3 e at most, in perchlorates, where our DFT code's match a calculation with all the electrons."}, "notes": ["Sites are numbered by element in the order of the structure's list, and are given only where an element's atoms differ by 0.05 e or more.", "A Bader charge is not an oxidation state: in a salt it's usually smaller, and in an alloy it also counts how the atoms share the space.", "Our own script averages the atoms' charges, and gives any maximum of the density on a bond between two like atoms of a non-metal or metalloid to those atoms.", "The remaining notes are on the crystal's structure and ground state.", "The gap of a halide in r²SCAN+rVV10 is typically 25 to 35% too narrow, by our tests."], "values": {"mean_charges_e": {"Ce": 2.21, "H": 0.43, "Cl": -0.53}, "charges_of_unlike_sites_e": {"Cl1": -0.61, "Cl2": -0.51, "Cl3": -0.51}, "mean_basin_volumes_Å3": {"Ce": 18.0, "H": 2.6, "Cl": 32.4}}, "structure": {"cell": {"a": 6.794, "b": 12.458, "c": 9.074, "beta": 107.04}, "sites": [["Ce", "4c", 0.25, 0.25, 0], ["H", "4e", 0, 0.1451, 0.25], ["Cl", "4e", 0, 0.6481, 0.25], ["Cl", "8f", 0.0578, 0.1409, 0.4289], ["Cl", "8f", 0.208, 0.401, 0.1699]], "relaxed_in": "r²SCAN+rVV10", "starting_structure": "a calculated one from the Alexandria database"}, "ground_state": {"method": "r²SCAN+rVV10", "program": "our DFT code", "energy_above_hull_meV_per_atom": 85, "magnetic_order": "none"}, "run_times": {"this_property": ["Our DFT code, r²SCAN+rVV10 single point with Bader charges (14 atoms, 96 k-points): 36 s on 16 vCPUs (Intel Xeon)."]}}